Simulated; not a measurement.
{"series": "Crystals of Cu2 with 2 ligands bound by 2 C, 1 ligand bound by 4 O to 2 metal atoms", "what_changes": "the ligands, or the crystal's form", "about": "These values are gathered from the members' own records, and the series may have further members that aren't given here. A pair of members is compared in the methods that have both. The methods disagree on it if two put it in opposite orders, each by more than any stated margin, and it's otherwise too close to tell if one is within that margin. Signs are counted likewise. A percentage is null where the mean size is within the margin. Agreement between methods doesn't show that they're right.", "quantities": [{"quantity": "the static energy of sublimation, in kJ/mol", "methods_and_checks": ["Plane-wave PAW DFT in VASP 6.6.1, at 520 eV, without spin–orbit coupling. rev-vdW-DF2 relaxed the crystal, with its cell and in its starting symmetry unless a mode at Γ proved clearly unstable, and the free molecule. r²SCAN-D4, r²SCAN+rVV10 and, in all but the dearest crystals, PBE0-D4 are single points on those structures. The compound is taken to stay this crystal and to evaporate whole: melting, other crystal forms, the loss of a ligand and decomposition weren't calculated, so a value doesn't show that it can be sublimed. In a check against measurements, rev-vdW-DF2 met our marks for enthalpies and temperatures, but missed our mark for changes between like compounds. They're mostly halides, carbonyls, cyclopentadienyls and β-diketonates, with no amide or alkoxide. Some vibrations, single points and gases' shapes were redone after its first scores. On 69 measured crystals the enthalpy's mean error was 13% in rev-vdW-DF2, 13% in r²SCAN-D4, 19% in r²SCAN+rVV10 and 11% in PBE0-D4, with biases of +8%, +3%, +17% and +3%. Part of that is the measurements', as two of one compound differ by 13% on average, in the 39 that have several. In rev-vdW-DF2 the change between 92 like pairs was off by 14 kJ/mol (81% of its mean size), with the right sign in 40 of the 53 changes of 10 kJ/mol or more. On 29, the kelvins at which a measured pressure is reached were off by 8%, 12%, 8% and 12%, in that order of methods, and the pressures by a mean 1.0, 1.6, 1.0 and 1.7 powers of ten. For the 16 metal-organics, hypothetical packings included, log10 of the calculated pressure over the measured one averaged +1.2, +1.9, +0.1 and +2.4, and 9 M(acac)3's entropies of sublimation were 12 to 20% too high, which r²SCAN+rVV10's high enthalpies offset. Hypothetical packings were off by 24% in 25 enthalpies and 15% in 6 temperatures, in rev-vdW-DF2. The worst temperature, ZrBr4's, was off by -44%."], "members": [{"member": "Cu2(C6H10)2(C2O4) (C6H10 is CCC#CCC; C2O4 is O=C([O-])C(=O)[O-]) in P2_1/c, COD 4062217", "rev-vdW-DF2": 174.5, "r²SCAN-D4": 173.9, "r²SCAN+rVV10": 190.0, "PBE0-D4": 164.8}, {"member": "Cu2(C8H18Si2)2(C2O4) (C8H18Si2 is C[Si](C)(C)C#C[Si](C)(C)C; C2O4 is O=C([O-])C(=O)[O-]) in C2/c, COD 4062216", "rev-vdW-DF2": 182.5, "r²SCAN-D4": 170.1, "r²SCAN+rVV10": 186.0, "PBE0-D4": 172.5}], "agreement": {"margin": 2.0, "all methods": {"on_each_member's_sign": {"agree": 2, "disagree": 0}, "on_each_pair's_order": {"agree": 0, "disagree": 1}}, "r²SCAN-D4 against rev-vdW-DF2": {"on_each_member's_sign": {"agree": 2, "disagree": 0}, "on_each_pair's_order": {"agree": 0, "disagree": 1}, "mean_difference": -6.5, "mean_absolute_difference_as_percent_of_the_mean_size": 3.6, "mean_absolute_difference_in_changes_between_members_as_percent_of_their_mean_size": 147.5}, "r²SCAN+rVV10 against rev-vdW-DF2": {"on_each_member's_sign": {"agree": 2, "disagree": 0}, "on_each_pair's_order": {"agree": 0, "disagree": 1}, "mean_difference": 9.5, "mean_absolute_difference_as_percent_of_the_mean_size": 5.3, "mean_absolute_difference_in_changes_between_members_as_percent_of_their_mean_size": 150.0}, "PBE0-D4 against rev-vdW-DF2": {"on_each_member's_sign": {"agree": 2, "disagree": 0}, "on_each_pair's_order": {"agree": 1, "disagree": 0}, "mean_difference": -9.85, "mean_absolute_difference_as_percent_of_the_mean_size": 5.5, "mean_absolute_difference_in_changes_between_members_as_percent_of_their_mean_size": 3.8}}}]}